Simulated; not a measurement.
{"formula": "LaNb7O19", "space_group": "P321", "property": "Seebeck coefficient against doping and temperature", "of": {"carriers": "holes"}, "method": {"name": "Boltzmann equation at a constant relaxation time, on HSE06's bands with spin–orbit coupling, as our own script fitted them to its levels and r²SCAN's", "program": "The DFT code and BoltzTraP2 26.3.1", "known_error": "In our only tests with gaps over 1 eV in r²SCAN, on three oxides and TiCoSb, whose gaps reach 2.2 eV, it fell short of all 14 measured coefficients, typically by a third. Our checks add no k-points between the lines that a note describes, so a value can occasionally be off by several times what they show, above all where many bands cross near an edge, as in a supercell."}, "notes": ["Each mass is that of one parabolic band with as many holes and the same conductivity or Seebeck coefficient.", "While one sign of carrier conducts, the coefficient depends on how the relaxation time changes with energy, and not on its length. The second set of values has scattering in proportion to the density of states, which in doped crystals missed measurements by more, nearly always falling short, and sometimes had the wrong sign.", "The highest power factor is sought among the dopings of 10¹⁷ to 10²¹ per cm³ that give the coefficient the carriers' own sign, and leave the Fermi level within 0.5 eV of the gap.", "Doping only moves the Fermi level in the static crystal's bands, which is crude at 10²¹ per cm³. Phonon drag and polarons are left out, and whether the crystal can be so doped or so heated isn't calculated.", "The remaining notes are on the crystal's structure and ground state.", "The gap in r²SCAN is typically 20 to 30% too narrow, by our tests."], "caution": "Some of these results are doubtful; see the notes after them.", "structure": {"cell": {"a": 6.255, "c": 20.11}, "sites": [["La", "2d", "1/3", "2/3", 0.1537], ["Nb", "2d", "1/3", "2/3", 0.8414], ["Nb", "3e", 0.6448, 0, 0], ["Nb", "3f", 0.359, 0, 0.5], ["Nb", "6g", 0.0004, 0.359, 0.3124], ["O", "2d", "1/3", "2/3", 0.0226], ["O", "2d", "1/3", "2/3", 0.2854], ["O", "2d", "1/3", "2/3", 0.511], ["O", "2d", "1/3", "2/3", 0.6821], ["O", "3e", 0.2429, 0, 0], ["O", "3f", 0.757, 0, 0.5], ["O", "6g", -0.0002, 0.7546, 0.6927], ["O", "6g", 0.0347, 0.4133, 0.4032], ["O", "6g", 0.0537, 0.4287, 0.7907], ["O", "6g", 0.0575, 0.6206, 0.9058]], "relaxed_in": "r²SCAN", "starting_structure": "a measured one from the Crystallography Open Database"}, "values": {"net_doping_per_cm3": [1e+18, 1e+19, 1e+20, 1e+21], "seebeck_coefficient_microvolt_per_K": {"300 K": [575, 379, 199, 16], "600 K": [656, 458, 262, 82], "900 K": [714, 515, 319, 143]}, "seebeck_coefficient_with_scattering_by_density_of_states_microvolt_per_K": {"300 K": [533, 338, 172, -28], "600 K": [621, 423, 228, 24], "900 K": [663, 464, 266, 69]}, "seebeck_coefficient_by_axis_microvolt_per_K": {"a": {"300 K": [575, 379, 199, 16], "600 K": [656, 458, 262, 82], "900 K": [714, 515, 319, 143]}, "c": {"300 K": [null, null, null, null], "600 K": [null, null, null, null], "900 K": [null, null, null, null]}}, "conductivity_over_relaxation_time_1e18_per_ohm_m_s": {"300 K": [0.011, 0.1, 1.0, 8.5], "600 K": [0.0093, 0.092, 0.91, 6.5], "900 K": [0.0069, 0.069, 0.67, 5.1]}, "conductivity_over_relaxation_time_by_axis_1e18_per_ohm_m_s": {"a": {"300 K": [0.016, 0.16, 1.5, 13], "600 K": [0.014, 0.14, 1.4, 9.7], "900 K": [0.01, 0.1, 1.0, 7.7]}, "c": {"300 K": [null, null, null, null], "600 K": [null, null, null, null], "900 K": [null, null, null, null]}}, "fermi_level_below_the_valence_band_top_eV": {"300 K": [-0.11, -0.05, 0.02, 0.18], "600 K": [-0.28, -0.16, -0.03, 0.14], "900 K": [-0.48, -0.3, -0.12, 0.1]}, "conductivity_mass_in_electron_masses": {"300 K": [2.7, 2.7, 2.8, 3.3], "600 K": [3.0, 3.0, 3.1, 4.4], "900 K": [4.1, 4.1, 4.2, 5.5]}, "seebeck_mass_in_electron_masses": {"300 K": [1.9, 1.9, 2.0, 0.52], "600 K": [1.8, 1.8, 1.7, 1.4], "900 K": [1.8, 1.8, 1.8, 1.9]}, "highest_power_factor_over_relaxation_time_1e10_W_per_m_K2_s": {"300 K": 4.6, "600 K": 7.5, "900 K": 11}, "doping_at_that_power_factor_per_cm3": {"300 K": 2e+20, "600 K": 3e+20, "900 K": 6e+20}, "seebeck_coefficient_at_that_power_factor_microvolt_per_K": {"300 K": 138, "600 K": 179, "900 K": 173}, "gap_of_these_bands_eV": 3.55}, "ground_state": {"method": "r²SCAN", "program": "dft", "energy_above_hull_meV_per_atom": 0, "magnetic_order": "none"}, "notes_on_the_results": {"notes": ["The bands are r²SCAN's, corrected by a fit to HSE06's own levels at 28 k-points. Near the edges the fit misses a point that is left out of it by about 2 meV, on average.", "The bands have a gap of 3.55 eV, against a gap of 2.60 eV in r²SCAN with spin–orbit coupling. HSE06 places f bands only roughly, so these results would be unreliable if the narrow f bands of La lay near a band edge, which this calculation doesn't tell.", "The sums count the calculated bands' states within 1.2 eV of the band edges, with BoltzTraP2's limit on the Fermi function's argument (fd._FD_XMAX) set to 60. For the second set, our script finds the mean squared velocity at each energy in bins of 0.005 meV, on up to eight randomly shifted k-meshes.", "BoltzTraP2 interpolated the bands from 132 k-points that symmetry leaves distinct, and misses further points near the edges by about 4 meV. The crystal's lattice planes lie up to 20.1 Å apart, so each k-point near a band edge was put on a line of 16 across the zone, at right angles to those planes. As a check, the sums were repeated with lines of half as many, and with a Fourier series that is smoother from one line to the next, each time with other random shifts. That changes the given tables of Seebeck coefficients and conductivities by 5% or less, with a coefficient's size taken as at least 86 μV/K and at most 500. Any that it changes by over 5%, or doesn't give, is null, as is an axis's coefficient wherever its conductivity is. So is any mass or power factor that rests on one, or itself changes by over 10%, or whose best doping isn't settled. The values along an axis are null wherever it conducts under 2% as well as the best, since the fit's errors of a few meV can exceed the bands' own dispersion along it.", "The values without an axis are for grains of all orientations side by side. It can conduct under 5% as well along c as it does at best, so the coefficient there is of little use."]}, "run_times": {"this_property": ["r²SCAN+SOC single point with band energies, 4 runs (54 atoms, 36 k-points): from 34 s (bands at 3 k-points) to 3.6 min (bands at 27 k-points) on 16 vCPUs, summing to 8.2 min.", "Gaussian-process model of a hybrid's correction to the bands, 3 runs: 1 to 2 s each on 4 vCPUs (AMD EPYC), summing to 5 s.", "HSE06+SOC single point with band energies, 5 runs (54 atoms, 9 k-points, light settings): from 45 min (bands at 3 k-points) to 90 min (bands at 6 k-points) on 8 vCPUs (Intel Xeon), summing to 5.6 h.", "r²SCAN+SOC single point with band energies, 4 runs (54 atoms, 36 k-points): from 6.9 min (bands at 27 k-points) to 15 min (bands at 28 k-points) on 16 vCPUs (Intel Xeon), summing to 37 min.", "BoltzTraP2, band interpolation and Boltzmann transport, 3 runs (54 atoms, 72 bands): from 59 s (68 irreducible k-points) to 2.4 min (132 irreducible k-points) on 4 vCPUs (AMD EPYC), summing to 4.8 min.", "Together these used 57 vCPU-hours."]}}